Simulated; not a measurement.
{"formula": "La2CuTiS5", "space_group": "Cmc2_1", "property": "lattice thermal conductivity", "of": {"temperature_K": 600}, "method": {"name": "the phonons' Boltzmann equation with three-phonon, four-phonon and isotope scattering but none by spins, and wave-like tunnelling between branches, on forces from r²SCAN", "program": "The DFT code, phono3py 4.13 and FourPhonon 1.3, with our own scripts for the force constants", "known_error": "In our test of r²SCAN near 300 K on 7 crystals with such strongly damped phonons, it was typically a factor of 1.4 from the measured value, and mostly too low. None of those was a metal or a magnet, or held hydrogen."}, "notes": ["The crystal is taken as perfectly ordered, and any mixing of its elements on one kind of site, as in a solid solution, would usually lower the conductivity, and greatly if their masses differ widely.", "The conductivity is a mean over directions, for the perfect lattice as it is at 0 K, whether or not that survives to this temperature.", "The force constants were fitted to the forces in 40 randomly displaced supercells, with Born charges found by perturbation theory with PBEsol+U, on the crystal as relaxed in that, with a U of 4 eV on Ti.", "The strongest bonds set the cubic forces' share, which says little of a loosely held atom.", "The carriers' medians are weighted by the heat that each mode carries, and that of the free path needn't be the product of the other two. These medians follow whichever modes still carry the heat, so more scattering can raise them.", "Branches are counted from the lowest at each wavevector.", "The phonons' mesh has 390 wavevectors, and a listed mode's share of the heat is that of all its equivalent wavevectors together. The modes nearest Γ also stand for the longer waves that the mesh misses, so their shares, and those of the lowest frequencies, depend on the mesh.", "Tunnelling between branches is in the conductivity, and is left out of the shares of the heat and of the medians.", "An element's sites are numbered in the order in which the structure lists them.", "The heat capacity and the diffusivity too are the vibrations' alone.", "Wavevectors q are in the reciprocal axes of the conventional cell. After ≡ comes the shortest equivalent one.", "The remaining notes are on the crystal's structure and ground state.", "r²SCAN can choose the wrong magnetic order, or give one to a crystal that really has none."], "caution": "Some of these results are doubtful; see the notes after them.", "values": {"conductivity_W_per_m_K": 1.5, "conductivity_by_axis_W_per_m_K": {"a": 2.0, "b": 1.1, "c": 1.3}, "isotopically_pure_conductivity_W_per_m_K": 1.5, "conductivity_in_100_nm_grains_W_per_m_K": 1.2, "conductivity_by_axis_within_one_100_nm_grain_W_per_m_K": {"a": 1.7, "b": 0.89, "c": 0.96}, "frequency_below_which_heat_is_carried_in_100_nm_grains_cm-1": {"50%": 49, "90%": 128}, "percent_of_heat_by_the_lowest_three_branches_in_100_nm_grains": 62, "lattice_thermal_diffusivity_mm2_per_s": 0.75, "isochoric_heat_capacity_MJ_per_m3_K": 1.96, "heat_carriers": {"median_free_path_nm": 20, "median_speed_km_per_s": 2.6, "median_lifetime_ps": 7.2, "percent_of_heat_capacity_that_carries_half_the_heat": 0.5}, "frequency_below_which_heat_is_carried_cm-1": {"50%": 44, "90%": 112}, "percent_of_heat_by_frequency_cm-1": {"0 to 40": 41, "40 to 60": 29, "60 to 80": 12, "80 to 100": 6, "100 to 120": 3, "120 to 140": 3, "140 to 160": 2, "over 160": 4}, "percent_of_heat_by_branch": {"1": 22, "2": 23, "3": 24, "4": 6, "5": 5, "6": 1, "7 to 54": 18}, "modes_that_carry_the_most_heat": [{"branch": 3, "at": "q = (0, 0, 1/5)", "equivalent_wavevectors": 2, "frequency_cm-1": 29, "speed_km_per_s": 5.0, "lifetime_ps": 26, "percent_of_heat": 4.8}, {"branch": 3, "at": "q = (1/13, 0, 0)", "equivalent_wavevectors": 2, "frequency_cm-1": 37, "speed_km_per_s": 5.5, "lifetime_ps": 17, "percent_of_heat": 4.7}, {"branch": 2, "at": "q = (1/13, 0, 1/5)", "equivalent_wavevectors": 4, "frequency_cm-1": 25, "speed_km_per_s": 2.8, "lifetime_ps": 36, "percent_of_heat": 4.1}, {"branch": 3, "at": "q = (0, 1/3, 1/5)", "equivalent_wavevectors": 4, "frequency_cm-1": 42, "speed_km_per_s": 4.1, "lifetime_ps": 12, "percent_of_heat": 2.9}, {"branch": 3, "at": "q = (0, 1/3, 0)", "equivalent_wavevectors": 2, "frequency_cm-1": 32, "speed_km_per_s": 4.7, "lifetime_ps": 13, "percent_of_heat": 2.7}, {"branch": 3, "at": "q = (1/13, 1/3, 0)", "equivalent_wavevectors": 4, "frequency_cm-1": 48, "speed_km_per_s": 4.8, "lifetime_ps": 7.2, "percent_of_heat": 2.5}, {"branch": 3, "at": "q = (1/13, 0, 1/5)", "equivalent_wavevectors": 4, "frequency_cm-1": 49, "speed_km_per_s": 5.2, "lifetime_ps": 6.4, "percent_of_heat": 2.5}, {"branch": 2, "at": "q = (1/13, 1/3, 1/5)", "equivalent_wavevectors": 8, "frequency_cm-1": 32, "speed_km_per_s": 2.7, "lifetime_ps": 12, "percent_of_heat": 2.2}], "heat_capacity_weighted_anharmonic_linewidth_percent_of_frequency": 4.5, "cubic_forces_at_classical_thermal_displacements_percent_of_harmonic": 25, "four_phonon_percent_of_heat_carrying_phonons_scattering": 12, "tunnelling_percent_of_conductivity": 16}, "structure": {"cell": {"a": 3.908, "b": 16.566, "c": 11.48}, "sites": [["La", "4a", 0, 0.1168, 0], ["La", "4a", 0, 0.128, 0.3845], ["Cu", "4a", 0, 0.434, 0.2494], ["Ti", "4a", 0, 0.1914, 0.6823], ["S", "4a", 0, 0.0513, 0.6478], ["S", "4a", 0, 0.2922, 0.036], ["S", "4a", 0, 0.3055, 0.3294], ["S", "4a", 0, 0.3474, 0.6887], ["S", "4a", 0, 0.4983, 0.9208]], "relaxed_in": "r²SCAN", "starting_structure": "a calculated one from the Alexandria database"}, "ground_state": {"method": "r²SCAN", "program": "dft", "energy_above_hull_meV_per_atom": 14, "magnetic_order": "antiferromagnetic"}, "notes_on_the_results": {"notes": ["The forces are those of the antiferromagnetic state that was calculated, at 0 K. Its spins then have less symmetry than the crystal, so the fit averages the force constants over their domains, and misses the harmonic forces by 0.7%. Heat that the spins carry is left out, and so is their scattering of phonons. That scattering would lower the lattice's part, above all where the spins are disordered. In our test at 300 K, MnF₂, MnO and MnTe, and NiO and Fe₂O₃ with a U, came out at 0.7 to 1.4 times their measured conductivities, but Cr₂O₃ at 3.4 times.", "The conductivity would be 13% higher without four-phonon scattering, and 1% lower in the relaxation-time approximation.", "Our own correction for the longest sound waves, which phono3py's mesh samples poorly, gives 14% of the conductivity.", "The grains' walls are taken to scatter every phonon. The conductivity in grains includes 0.24 W/(m K) of tunnelling, which was calculated again with the walls' scattering added to the modes' widths. The values by axis within one grain include tunnelling.", "Tunnelling isn't calculated again for the mean values without four-phonon scattering and with one isotope of each element, but is held at 0.24 W/(m K).", "By the fitted force constants, the lowest optical mode at Γ is 52 cm⁻¹, with 69% of its kinetic energy on La (37% on La1 and 33% on La2) and 21% on S; and the lowest mode of the waves that double the cell, at the zone-boundary point q = (1, 0, 0) ≡ (0, 1, 0), is 34 cm⁻¹, moving the atoms mostly along c, with 70% of its kinetic energy on La (38% on La2 and 32% on La1) and 20% on S. Under 40 cm⁻¹ the fit can be off by tens of cm⁻¹, and can hide a weak instability. A mode can be low because its atoms are heavy, so these shares needn't show which atom is held most loosely.", "At 600 K its phonons are strongly damped. Heat then also shifts their frequencies, which is left out, and can change the value by a third or more.", "A separate calculation of its harmonic spectrum, by frozen waves, found no imaginary mode at its own wavevectors.", "The remaining notes are on the crystal's structure and ground state.", "Without a U, the gap in r²SCAN of a compound with moments on an open d shell can be several times too narrow."]}, "run_times": {"this_property": ["Drawing of randomly displaced supercells: 2 s on 4 vCPUs (AMD EPYC).", "r²SCAN single point, 44 runs (spin-polarised): from 48 s (108 atoms, 4 k-points) to 9.4 min (180 atoms, 2×2×2 k-mesh) on 16 vCPUs, summing to 2.2 h.", "PBEsol+U single point, 2 runs (36 atoms, 12 k-points, spin-polarised): 79 to 80 s each on 4 vCPUs (Intel Xeon).", "PBEsol+U single point, 2 runs (36 atoms, spin-polarised): 45 s (60 k-points) and 63 s (64 k-points) on 16 vCPUs (AMD EPYC).", "PBEsol+U search for the lowest filling of the orbitals (36 atoms, 4 k-points, spin-polarised, light settings): 4.1 min on 4 vCPUs (AMD EPYC).", "PBEsol+U relaxation (36 atoms, 36 k-points, spin-polarised, 7 steps): 67 s on 16 vCPUs (AMD EPYC).", "PBEsol+U single point with band energies, 3 runs (36 atoms, 60 k-points, spin-polarised): from 66 s (bands at 32 k-points) to 2.0 min (bands at 10 k-points) on 16 vCPUs, summing to 4.7 min.", "PBEsol+U DFPT permittivity and Born charges with their ground state (36 atoms, 60 k-points, further k-points of its own for the field's response, spin-polarised): 25 min on 16 vCPUs (Intel Xeon).", "phono3py and FourPhonon, phonon Boltzmann transport with three-phonon scattering and randomly sampled four-phonon processes, after a fit of force constants to given forces (18 atoms, 390 three-phonon q-points): 4.2 min on 16 vCPUs (Intel Xeon).", "Together these used 46 vCPU-hours."]}}